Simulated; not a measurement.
{"series": "C on B's site in different crystals, at a charge of +1, as a scatterer of heat", "what_changes": "the host, in order of its own conductivity", "about": "These values are gathered from the members' own records, and the series may have further members that aren't given here. A pair of members is compared in the methods that have both. The methods disagree on it if two put it in opposite orders, each by more than any stated margin, and it's otherwise too close to tell if one is within that margin. Signs are counted likewise. A percentage is null where the mean size is within the margin. Agreement between methods doesn't show that they're right.", "quantities": [{"quantity": "the thermal resistivity that 1e20 defects per cm³ add at 300 K, in m K/kW", "methods_and_checks": ["Each value is from VASP's force constants in that method, our T-matrix for one defect, and phono3py's Boltzmann equation, with our own sum over the three lowest branches. HSE06 and PBEsol take part of their force constants from r²SCAN, so the three aren't independent. Scattering by free carriers is left out, and for dopants that give them the measured added resistivity is typically four times r²SCAN's. For other impurities r²SCAN's is typically off by a factor of 1.6, either way. Both missed our pass mark of 1.5. Defects nearly always lower the conductivity, so the tally of signs says little here."], "members": [{"member": "BP", "r²SCAN": 0.126, "HSE06": 0.14, "PBEsol": 0.135}, {"member": "cubic BN", "r²SCAN": 0.0823, "HSE06": 0.0746, "PBEsol": 0.0779}, {"member": "BAs", "r²SCAN": 0.786, "HSE06": 0.717, "PBEsol": 0.705}], "agreement": {"all methods": {"on_each_member's_sign": {"agree": 3, "disagree": 0}, "on_each_pair's_order": {"agree": 3, "disagree": 0}}, "HSE06 against r²SCAN": {"on_each_member's_sign": {"agree": 3, "disagree": 0}, "on_each_pair's_order": {"agree": 3, "disagree": 0}, "mean_difference": -0.0209, "mean_absolute_difference_as_percent_of_the_mean_size": 9.1, "mean_absolute_difference_in_changes_between_members_as_percent_of_their_mean_size": 11.8}, "PBEsol against r²SCAN": {"on_each_member's_sign": {"agree": 3, "disagree": 0}, "on_each_pair's_order": {"agree": 3, "disagree": 0}, "mean_difference": -0.0255, "mean_absolute_difference_as_percent_of_the_mean_size": 9.5, "mean_absolute_difference_in_changes_between_members_as_percent_of_their_mean_size": 12.8}}}, {"quantity": "the fall in the conductivity, as a mean over directions, at 300 K with 1e20 defects per cm³, in per cent", "methods_and_checks": ["Each value is from VASP's force constants in that method, our T-matrix for one defect, and phono3py's Boltzmann equation, with our own sum over the three lowest branches. HSE06 and PBEsol take part of their force constants from r²SCAN, so the three aren't independent. Scattering by free carriers is left out, and for dopants that give them the measured added resistivity is typically four times r²SCAN's. For other impurities r²SCAN's is typically off by a factor of 1.6, either way. Both missed our pass mark of 1.5. Defects nearly always lower the conductivity, so the tally of signs says little here."], "members": [{"member": "BP", "r²SCAN": 5.4, "HSE06": 6.7, "PBEsol": 6.0}, {"member": "cubic BN", "r²SCAN": 6.1, "HSE06": 6.2, "PBEsol": 6.2}, {"member": "BAs", "r²SCAN": 53.2, "HSE06": 53.7, "PBEsol": 46.8}], "agreement": {"margin": 1.0, "all methods": {"on_each_member's_sign": {"agree": 3, "disagree": 0}, "on_each_pair's_order": {"agree": 2, "disagree": 0, "too_close_to_tell": 1}}, "HSE06 against r²SCAN": {"on_each_member's_sign": {"agree": 3, "disagree": 0}, "on_each_pair's_order": {"agree": 2, "disagree": 0, "too_close_to_tell": 1}, "mean_difference": 0.633, "mean_absolute_difference_as_percent_of_the_mean_size": 2.9, "mean_absolute_difference_in_changes_between_members_as_percent_of_their_mean_size": 2.5}, "PBEsol against r²SCAN": {"on_each_member's_sign": {"agree": 3, "disagree": 0}, "on_each_pair's_order": {"agree": 2, "disagree": 0, "too_close_to_tell": 1}, "mean_difference": -1.9, "mean_absolute_difference_as_percent_of_the_mean_size": 11.0, "mean_absolute_difference_in_changes_between_members_as_percent_of_their_mean_size": 14.6}}}, {"quantity": "the guest's mean stiffness against being moved alone, as a change in per cent from that of the atom that it replaces", "methods_and_checks": ["Each value is from VASP's force constants in that method, our T-matrix for one defect, and phono3py's Boltzmann equation, with our own sum over the three lowest branches. HSE06 and PBEsol take part of their force constants from r²SCAN, so the three aren't independent. Scattering by free carriers is left out, and for dopants that give them the measured added resistivity is typically four times r²SCAN's. For other impurities r²SCAN's is typically off by a factor of 1.6, either way. Both missed our pass mark of 1.5."], "members": [{"member": "BP", "r²SCAN": -4.0, "HSE06": 0.0, "PBEsol": -4.0}, {"member": "cubic BN", "r²SCAN": 20.0, "HSE06": 23.0, "PBEsol": 19.0}, {"member": "BAs", "r²SCAN": -5.0, "HSE06": -1.0, "PBEsol": -5.0}], "agreement": {"margin": 2.0, "all methods": {"on_each_member's_sign": {"agree": 1, "disagree": 0, "too_close_to_tell": 2}, "on_each_pair's_order": {"agree": 2, "disagree": 0, "too_close_to_tell": 1}}, "HSE06 against r²SCAN": {"on_each_member's_sign": {"agree": 1, "disagree": 0, "too_close_to_tell": 2}, "on_each_pair's_order": {"agree": 2, "disagree": 0, "too_close_to_tell": 1}, "mean_difference": 3.67, "mean_absolute_difference_as_percent_of_the_mean_size": 37.9, "mean_absolute_difference_in_changes_between_members_as_percent_of_their_mean_size": 4.0}, "PBEsol against r²SCAN": {"on_each_member's_sign": {"agree": 3, "disagree": 0}, "on_each_pair's_order": {"agree": 2, "disagree": 0, "too_close_to_tell": 1}, "mean_difference": -0.333, "mean_absolute_difference_as_percent_of_the_mean_size": 3.4, "mean_absolute_difference_in_changes_between_members_as_percent_of_their_mean_size": 4.0}}}]}